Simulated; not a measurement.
{"material": "amorphous SiO₂/largely crystalline HfO₂ with an oxide layer of C, at 10.9×10¹⁴ cations/cm²", "family": "thinner and thicker dipole layers between amorphous silica and largely crystalline hafnia", "design": {"dopant": "C", "codopant": null, "share": 50, "cations": 12}, "added_cations_1e14_per_cm2": {"C": 10.88}, "method": "Learned potentials made this structure. NEP89 quenched the two films, and PET-MAD relaxed them, and then, with every mass set to 25 u, melted the middle of the stack at 5000 K, held it at 3200 K for 4.5 ps, cooled it to 1400 K in 9 ps and then to 100 K, and relaxed it. r²SCAN at 500 eV (PAW, Γ point, dipole correction) then relaxed it for up to 12 steps, towards 0.12 eV/Å. Atoms tagged 0 stayed where the potentials put them, and those tagged 2 moved as one body. The undoped stacks' and crystalline oxides' values were calculated beforehand in the DFT code, with the same PAW files. A threshold shift is the vacuum step of a blank, which is the same stack with a layer of HfO₂, less this stack's. In trials with C alone, at eight cations a cell, no chain of bonds joined the silica to the hafnia in 12 of 16 cells. The shift of such a cell is that of two separate faces with the oxide between them, and not of a bonded gate stack. About half of the carbon was free CO₂. The blank's layer has as many cations as this one. What HSE06 adds to the blank is taken from a blank with eight. No cell was tested for whether bonds still join the silica to the hafnia.", "check_against_measurements": "At this dose the method failed its check. With La, Al and Y, mean shifts from the blank were 0.37 V off, where predicting no shift gives 0.29, though the three came out in the measured order. From the stack with no layer, which wasn't the check's zero, they were 0.20 V off. The measured values were interpolated or scaled from other doses, and the other elements and quantities are unchecked at this one. No measured shift was compared for C.", "limits": "There is no silicon channel, gate metal or fixed charge, and the layer was put at the interface by hand. The potentials have no explicit long-range electrostatics. PET-MAD's energies favour large dipoles more than r²SCAN's do, so it probably exaggerates differences between layers. The slab's free faces can set its gap. The melt's height is fixed by an assumed volume for each oxide, which the added thickness mostly repeats.", "note": "This is one small glass. Its step scatters from glass to glass by 0.6 to 1.2 V, depending on the layer, so only the mean of many is a prediction. A state's shares are as the DFT code divides it among the atoms, and another division would give other shares.", "zero_of_the_shifts": "The blank only adds HfO₂ to HfO₂, which should shift nothing, yet its vacuum step lies 0.41 ± 0.05 V from that of the stack with no layer, for an unknown cause. So the zero of these shifts is unsure by about that much, and those from the blank were mostly more negative than the measured ones.", "r2SCAN": {"vacuum_step_hafnia_less_silica_eV": 0.003, "slab_gap_eV": 3.695, "highest_filled_state_shares": {"Si": 0.0, "O": 0.95, "Hf": 0.05, "C": 0.0}, "lowest_empty_state_shares": {"Si": 0.32, "O": 0.66, "Hf": 0.0, "C": 0.02}, "threshold_shift_V": -1.996, "largest_force_left_eV_per_angstrom": 0.615, "dopants": {"C": {"effective_coordination_number": 2.08, "oxygen_bond_angstrom": 1.173, "share_of_its_oxygens_on_Si": 0.0, "share_of_its_oxygens_on_Hf": 0.28}}, "Si_O_Si_bridges": 48, "oxygens_on_one_Si": 0, "O_O_bonds": 0}, "structure_from_the_learned_potentials": {"cell_angstrom": [10.5, 10.5, 32.0], "elements": "Si Si Si O O Si O Si O O O O O Si O Si O Si O O O Si O O Si O O O O O Si Si Si O Si Si O Si O O O O Si O Si O O O O O Si Si O O O Si Si O O O Si O O Si O O O O O O O O O O Hf O Hf Hf Hf O O Hf O O O O O O Hf Hf O Hf Hf O O Hf Hf O O Hf Hf Hf O O O Hf O Hf O Hf Hf O O O O O Hf O O Hf O O O O O O O O O O Hf O O O O O Hf O O Hf O O O Hf C O C O O C O C O C O C O O O O O O C O O C C O O C O O O O O O C O O C", "tags": "011111111000010101011101111100100011001111100111110000000001000010010111211122221121122112212122121221212111221211121122111121211211222121222221111111111111111111111111111111111111", "positions_angstrom": [[6.223, 4.49, 6.422], [5.604, 4.187, 9.488], [8.581, 3.977, 10.969], [4.929, 2.79, 10.222], [8.864, 8.115, 12.249], [2.652, 5.423, 9.491], [1.197, 4.888, 8.978], [9.233, 6.927, 11.165], [9.192, 5.378, 11.629], [4.187, 0.811, 5.772], [7.568, 8.087, 5.873], [6.368, 3.982, 7.95], [7.666, 4.291, 5.674], [4.94, 7.962, 12.265], [9.73, 7.758, 7.355], [4.613, 2.397, 11.786], [4.166, 2.169, 7.966], [7.531, 1.534, 11.837], [9.373, 4.705, 7.609], [8.448, 2.819, 12.15], [3.354, 1.34, 12.04], [3.418, 10.312, 11.42], [4.89, 8.663, 6.227], [4.373, 5.588, 19.245], [7.619, 9.131, 12.207], [5.384, 5.294, 10.763], [7.918, 6.95, 10.168], [7.013, 9.307, 10.552], [3.679, 10.112, 8.065], [10.27, 10.38, 7.082], [7.355, 10.469, 9.288], [9.988, 9.17, 8.096], [6.169, 7.696, 6.682], [6.127, 0.39, 8.247], [6.569, 7.755, 9.87], [4.192, 5.194, 11.838], [9.416, 6.224, 5.325], [9.2, 7.764, 5.82], [9.746, 3.421, 9.978], [2.747, 5.142, 11.115], [4.074, 9.296, 12.515], [0.164, 7.446, 10.598], [1.505, 8.214, 9.979], [8.571, 9.499, 8.773], [10.389, 3.931, 8.621], [5.175, 7.753, 10.66], [7.724, 1.205, 10.23], [7.222, 4.016, 10.174], [2.536, 7.089, 9.467], [8.003, 0.137, 12.594], [9.216, 4.729, 5.978], [3.746, 9.859, 6.445], [6.428, 7.874, 8.306], [5.076, 3.48, 5.817], [2.205, 9.547, 5.905], [0.645, 10.102, 5.749], [0.906, 2.618, 6.08], [0.977, 9.071, 8.716], [0.717, 1.18, 5.277], [4.008, 4.849, 8.794], [3.995, 2.358, 6.346], [5.842, 6.102, 6.384], [2.51, 2.918, 5.954], [4.596, 0.791, 8.728], [4.492, 0.2, 10.244], [0.59, 2.769, 7.699], [10.373, 3.712, 5.403], [2.153, 9.414, 10.906], [10.183, 8.895, 5.054], [6.398, 8.352, 12.917], [6.003, 1.712, 12.308], [4.328, 6.554, 12.786], [9.807, 4.696, 25.124], [4.561, 8.611, 23.071], [8.075, 4.77, 21.639], [2.903, 8.919, 21.219], [1.058, 0.561, 25.417], [6.307, 8.47, 26.514], [2.803, 3.223, 26.516], [6.307, 9.944, 25.125], [2.782, 6.132, 21.376], [9.834, 2.18, 22.815], [6.307, 1.971, 24.931], [1.148, 0.836, 23.257], [0.955, 8.611, 22.789], [4.555, 1.926, 26.889], [1.057, 1.932, 26.889], [4.559, 0.832, 23.248], [6.315, 2.25, 22.796], [9.807, 3.225, 26.516], [2.808, 9.946, 25.131], [9.773, 7.418, 22.782], [6.304, 3.222, 26.516], [8.566, 4.189, 18.978], [1.057, 7.18, 26.89], [9.81, 8.474, 26.518], [4.58, 10.081, 21.617], [2.807, 1.974, 24.931], [6.311, 0.891, 21.299], [4.557, 0.56, 25.416], [4.555, 5.808, 25.41], [7.931, 10.112, 21.588], [6.31, 7.22, 24.927], [4.571, 6.082, 23.255], [8.053, 1.927, 26.887], [1.241, 10.177, 21.499], [6.256, 8.901, 21.241], [2.826, 2.26, 22.807], [8.058, 7.177, 26.883], [1.056, 5.813, 25.413], [6.308, 7.488, 22.776], [1.053, 4.374, 26.943], [8.072, 3.351, 23.069], [1.077, 3.358, 23.108], [2.822, 3.677, 21.275], [4.555, 4.368, 26.937], [1.069, 4.796, 21.679], [1.024, 6.091, 23.281], [9.813, 1.976, 24.933], [2.808, 8.472, 26.516], [9.807, 6.044, 21.326], [4.574, 3.379, 23.086], [9.835, 0.668, 21.486], [8.003, 0.842, 23.268], [8.055, 4.369, 26.939], [8.068, 6.052, 23.259], [9.809, 9.946, 25.129], [9.421, 8.621, 20.896], [8.671, 10.003, 19.396], [6.306, 4.693, 25.124], [2.796, 7.523, 22.775], [9.849, 3.573, 21.291], [4.558, 7.175, 26.883], [2.806, 7.223, 24.929], [9.818, 7.226, 24.93], [4.629, 10.475, 19.233], [8.056, 5.808, 25.412], [2.842, 0.913, 21.28], [2.804, 4.696, 25.128], [8.057, 0.558, 25.416], [4.559, 9.616, 26.941], [8.056, 9.618, 26.942], [1.059, 9.622, 26.946], [4.564, 4.828, 21.651], [5.417, 10.444, 18.371], [6.34, 6.111, 21.314], [5.084, 5.823, 15.27], [8.553, 8.41, 15.814], [5.861, 5.132, 14.762], [0.016, 0.605, 14.285], [1.096, 7.02, 17.86], [4.645, 6.666, 18.887], [4.325, 3.767, 12.635], [6.186, 4.232, 17.754], [2.906, 9.413, 16.323], [6.47, 2.156, 15.39], [1.094, 5.164, 19.242], [1.834, 8.124, 14.72], [6.308, 3.664, 21.253], [6.566, 5.3, 17.504], [5.468, 1.61, 15.196], [10.139, 3.127, 17.648], [9.683, 9.415, 19.85], [0.408, 9.623, 19.572], [0.831, 0.336, 13.503], [1.598, 3.754, 15.249], [1.101, 6.104, 18.556], [9.016, 6.186, 15.338], [4.318, 6.513, 15.805], [2.377, 8.768, 15.517], [2.32, 4.121, 16.084], [6.187, 10.411, 17.521], [9.708, 0.854, 15.074], [0.873, 3.39, 14.424], [5.788, 3.178, 18.015], [7.467, 2.711, 15.604], [8.785, 7.299, 15.574], [4.896, 7.726, 18.526], [8.086, 8.611, 23.006], [9.356, 3.642, 18.318]]}, "structure_after_r2SCAN": {"cell_angstrom": [10.5, 10.5, 32.0], "elements": "Si Si Si O O Si O Si O O O O O Si O Si O Si O O O Si O O Si O O O O O Si Si Si O Si Si O Si O O O O Si O Si O O O O O Si Si O O O Si Si O O O Si O O Si O O O O O O O O O O Hf O Hf Hf Hf O O Hf O O O O O O Hf Hf O Hf Hf O O Hf Hf O O Hf Hf Hf O O O Hf O Hf O Hf Hf O O O O O Hf O O Hf O O O O O O O O O O Hf O O O O O Hf O O Hf O O O Hf C O C O O C O C O C O C O O O O O O C O O C C O O C O O O O O O C O O C", "tags": "011111111000010101011101111100100011001111100111110000000001000010010111211122221121122112212122121221212111221211121122111121211211222121222221111111111111111111111111111111111111", "positions_angstrom": [[6.223, 4.49, 6.422], [5.606, 4.16, 9.494], [8.58, 3.947, 10.968], [4.944, 2.747, 10.229], [8.876, 8.089, 12.219], [2.66, 5.408, 9.524], [1.204, 4.86, 9.022], [9.245, 6.9, 11.142], [9.197, 5.353, 11.609], [4.187, 0.811, 5.772], [7.568, 8.087, 5.873], [6.368, 3.982, 7.95], [7.666, 4.291, 5.674], [4.975, 7.923, 12.286], [9.73, 7.758, 7.355], [4.626, 2.358, 11.795], [4.166, 2.169, 7.966], [7.542, 1.505, 11.863], [9.373, 4.705, 7.609], [8.454, 2.797, 12.151], [3.366, 1.302, 12.032], [3.438, 10.275, 11.413], [4.89, 8.663, 6.227], [5.297, 4.992, 19.852], [7.642, 9.11, 12.204], [5.4, 5.253, 10.78], [7.943, 6.935, 10.134], [7.023, 9.283, 10.554], [3.679, 10.112, 8.065], [10.27, 10.38, 7.082], [7.35, 10.458, 9.292], [9.988, 9.17, 8.096], [6.169, 7.696, 6.682], [6.127, 0.39, 8.247], [6.586, 7.734, 9.866], [4.229, 5.168, 11.877], [9.416, 6.224, 5.325], [9.2, 7.764, 5.82], [9.735, 3.393, 9.962], [2.78, 5.156, 11.154], [4.092, 9.25, 12.497], [0.175, 7.421, 10.58], [1.512, 8.199, 9.968], [8.571, 9.499, 8.773], [10.389, 3.931, 8.621], [5.209, 7.706, 10.68], [7.71, 1.175, 10.256], [7.221, 3.978, 10.176], [2.541, 7.069, 9.462], [8.027, 0.108, 12.608], [9.216, 4.729, 5.978], [3.746, 9.859, 6.445], [6.428, 7.874, 8.306], [5.076, 3.48, 5.817], [2.205, 9.547, 5.905], [0.645, 10.102, 5.749], [0.906, 2.618, 6.08], [0.977, 9.071, 8.716], [0.717, 1.18, 5.277], [4.012, 4.816, 8.83], [3.995, 2.358, 6.346], [5.842, 6.102, 6.384], [2.51, 2.918, 5.954], [4.596, 0.791, 8.728], [4.51, 0.164, 10.236], [0.59, 2.769, 7.699], [10.373, 3.712, 5.403], [2.168, 9.389, 10.899], [10.183, 8.895, 5.054], [6.424, 8.35, 12.933], [6.007, 1.665, 12.341], [4.418, 6.505, 12.841], [10.498, 4.45, 25.748], [5.249, 8.345, 23.704], [8.746, 4.496, 22.284], [3.592, 8.631, 21.848], [1.749, 0.316, 26.041], [6.998, 8.224, 27.138], [3.494, 2.977, 27.14], [6.998, 9.698, 25.748], [3.486, 5.85, 21.946], [10.512, 1.903, 23.426], [6.998, 1.725, 25.555], [1.839, 0.566, 23.866], [1.639, 8.341, 23.404], [5.246, 1.681, 27.513], [1.748, 1.686, 27.513], [5.247, 0.57, 23.871], [6.998, 1.968, 23.423], [10.498, 2.979, 27.14], [3.499, 9.7, 25.754], [10.464, 7.154, 23.409], [6.995, 2.976, 27.14], [8.864, 4.247, 19.838], [1.748, 6.934, 27.514], [10.501, 8.228, 27.142], [5.267, 9.788, 22.264], [3.498, 1.728, 25.554], [6.986, 0.604, 21.913], [5.248, 0.314, 26.04], [5.246, 5.562, 26.033], [8.615, 9.833, 22.195], [7.001, 6.974, 25.551], [5.245, 5.828, 23.872], [8.744, 1.681, 27.511], [1.929, 9.89, 22.118], [6.946, 8.611, 21.866], [3.509, 1.973, 23.433], [8.749, 6.931, 27.507], [1.747, 5.567, 26.037], [6.999, 7.219, 23.403], [1.744, 4.128, 27.566], [8.765, 3.092, 23.682], [1.746, 3.089, 23.73], [3.508, 3.383, 21.914], [5.246, 4.122, 27.561], [1.752, 4.51, 22.304], [1.743, 5.831, 23.891], [10.504, 1.73, 25.556], [3.499, 8.226, 27.14], [10.502, 5.756, 21.966], [5.252, 3.107, 23.736], [10.526, 0.393, 22.098], [8.694, 0.585, 23.869], [8.746, 4.123, 27.562], [8.747, 5.808, 23.879], [10.5, 9.7, 25.753], [10.106, 8.327, 21.51], [9.345, 9.705, 20.006], [6.997, 4.448, 25.748], [3.485, 7.229, 23.382], [10.528, 3.275, 21.867], [5.249, 6.929, 27.506], [3.497, 6.977, 25.553], [10.508, 6.98, 25.554], [5.312, 9.958, 19.815], [8.747, 5.562, 26.035], [3.535, 0.625, 21.895], [3.495, 4.45, 25.751], [8.748, 0.312, 26.04], [5.25, 9.371, 27.565], [8.746, 9.372, 27.566], [1.75, 9.376, 27.57], [5.248, 4.529, 22.302], [6.008, 9.895, 18.878], [7.02, 5.83, 21.939], [6.464, 6.206, 15.097], [9.788, 7.448, 15.465], [7.218, 5.644, 14.413], [0.244, -0.036, 14.545], [2.288, 6.629, 18.578], [5.701, 6.041, 19.513], [4.359, 3.728, 12.653], [6.312, 3.214, 17.763], [3.832, 9.128, 17.049], [5.774, 1.251, 15.205], [1.818, 4.742, 19.853], [2.431, 7.817, 15.735], [6.979, 3.369, 21.896], [6.84, 4.164, 17.347], [4.667, 0.904, 15.115], [10.326, 2.717, 18.854], [10.36, 9.12, 20.469], [1.087, 9.323, 20.182], [0.928, -0.389, 13.672], [2.575, 3.151, 15.689], [2.065, 5.7, 19.226], [10.709, 5.32, 15.547], [5.71, 6.771, 15.778], [3.132, 8.472, 16.395], [3.239, 3.756, 16.428], [6.664, 9.845, 17.926], [10.058, 0.31, 15.413], [1.914, 2.548, 14.955], [5.776, 2.27, 18.176], [6.876, 1.613, 15.301], [10.252, 6.384, 15.505], [6.065, 7.06, 19.123], [8.782, 8.357, 23.622], [9.62, 3.46, 19.386]]}, "run_times": ["melt and quench of 2 cells with the learned potential PET-MAD, 64 runs (180 atoms): 2,877 to 6,051 s each on 4 vCPUs (AMD EPYC, Intel Xeon).", "r²SCAN relaxation, 117 runs (180 atoms): 285 to 1,718 s each on 16 vCPUs (AMD EPYC, Intel Xeon).", "HSE06 single point, 3 runs (180 atoms): 545 to 676 s each on 16 vCPUs (AMD EPYC).", "r²SCAN relaxation, 4 runs (180 atoms): 902 to 1,943 s each on 16 vCPUs (AMD EPYC, Intel Xeon)."]}